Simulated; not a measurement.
{"formula": "ScAsO4", "space_group": "I4_1/amd", "property": "point defect", "of": {"defect": "interstitial H"}, "method": {"name": "r²SCAN supercell at one k-point, searched from several starting structures in PBEsol, corrected for its size, and set against HSE06's band edges", "program": "VASP 6.6.1, with our DFT code for the band edges and the permittivity, and pydefect 0.10.1 for the correction", "known_error": "Hydrogen's levels were 0.07 eV from measured ones on average in eight semiconductors, though in wide gaps it came out deep where a shallow state is also seen; formation energies were 0.5 eV off for Schottky and Frenkel pairs, nearly all in halides, and a like calculation of neutral oxygen vacancies was 0.8 eV off."}, "notes": ["Charges from +1 to −1 were calculated, in a supercell of 72 atoms whose images lie 9.5 Å apart. There, at one mean-value k-point, away from Γ, VASP relaxed ten defect structures with PBEsol, and then, with r²SCAN, the best at each charge that the defect held. A relaxation stops, often at its first step in the second functional, once it is predicted to gain under 4 meV more in the first or 8 meV in the second, and that gain is counted. One that runs out of steps may have up to 50 meV left. The size correction (after Kumagai and Oba) uses a static permittivity of 11.9 to 14.4 by axis.", "Only its likeliest places were calculated, so a lower one may have been missed. Only the nearest neighbours are listed, so longer bonds may be left out. HSE06 often makes so wide a gap too narrow, by a few tenths of an eV or, in the widest, by over 2 eV, so levels may lie further from one edge or both than is given, and one just inside the true gap may be missed. The edges' error also passes into the formation energies of charged states, and of those with a shallow or localised carrier.", "The remaining notes are on the crystal's structure and ground state.", "The gap in r²SCAN is typically 20 to 30% too narrow, by our tests."], "structure": {"origin_choice": 2, "cell": {"a": 6.725, "c": 6.119}, "sites": [["Sc", "4a", 0, 0.75, 0.125], ["As", "4b", 0, 0.25, 0.375], ["O", "16h", 0, 0.0631, 0.1918]], "relaxed_in": "r²SCAN", "starting_structure": "a calculated one from the Materials Project"}, "values": {"host_band_gap_eV": 6.0, "stable_charges": [1, -1], "further_charges_may_be_stable": true, "transition_levels": [{"charges": "+1/-1", "above_valence_band_eV": 4.34, "below_conduction_band_eV": 1.66}], "formation_energy_with_fermi_level_at_valence_band_top_eV": {"+1": -2.18, "0": 2.18, "-1": 6.5}, "formation_energy_with_fermi_level_in_mid_gap_eV": 0.82, "growth_for_these_energies": {"favours_the_defect": "most", "chemical_potentials_from_elements_at_0_K_eV": {"H": -0.71}, "in_equilibrium_with": ["H₂ gas at 1000 K and 1 bar"]}, "capture_of_a_carrier": {"charge_before": -1, "captures": "hole", "zero_phonon_line_eV": 4.32, "relaxation_energy_eV": 2.83, "mean_phonon_energy_meV": 51, "huang_rhys_factor": 55.0, "classical_barrier_to_nonradiative_capture_eV": 0.2, "emission_peak_if_radiative_eV": 1.49, "emission_width_at_300_K_eV": 1.03}}, "ground_state": {"method": "r²SCAN", "program": "our DFT code", "energy_above_hull_meV_per_atom": 0, "magnetic_order": "none"}, "notes_on_the_results": {"notes": ["Aligned by the mean electrostatic potential, HSE06's valence-band top lies 0.81 eV below r²SCAN's, and its conduction-band bottom 0.51 eV above r²SCAN's, whose gap is 4.69 eV with the supercell's settings. Unless it is said below, a deep level stays put while those edges move, so its depth changes by that edge's shift.", "The level (+1/−1) takes more than one electron at once, but there the charge 0 lies 0.02 eV higher, so near that a negative U isn't shown.", "At a charge of +1, it has 1 O at 1.03 Å. At a charge of −1, it has 1 As at 1.49 Å.", "At a charge of −1 the defect can capture a hole from the valence-band top, which frees 4.32 eV. The atoms then move, by 7.7 amu^½ Å in mass-weighted distance, and give 2.83 eV to phonons, so the emission peaks at 1.49 eV. Of that relaxation, 0.35 eV is the correction for the cell's size, mostly for the ions' polarisation beyond it. The motion and its forces are only those within the cell. By the forces that set off that motion, the phonons' mean energy is 51 meV, and so the Huang–Rhys factor is 55. That makes the band 0.90 eV wide at half its height in the cold, and 1.03 eV at 300 K. The two states' parabolas cross 0.20 eV up, which is the classical barrier to capture without light. Any error in HSE06's gap passes into these energies. This capture is at the level (0/−1), 4.32 eV above the valence-band top and 1.68 eV below the conduction-band bottom. That isn't among the levels above, since the state at a charge of 0 misses being stable by 0.02 eV where it comes nearest. In that state, with one unpaired electron and 80% of the atoms' spin on one As and two O, it has 1 O at 1.00 Å. Stiff modes rule the phonons' mean energy, so the Huang–Rhys factor is a lower bound. The hole is taken from its band's edge, though by this method it first traps itself in this crystal, by 0.54 eV, which would lower the zero-phonon line by as much. In our tests in GaN, this method's emission peaks were 0.15 to 0.9 eV too low.", "H₂ is taken as no richer than at 1000 K and 1 bar, and all else is at 0 K. Steam and hydrogen's other gaseous compounds are counted only as solids at 0 K, so in a crystal that hydrogen reduces easily the true formation energy is higher. With the Fermi level less than 2.18 eV above the valence-band top its energy is below zero, so it would form until it had pushed the Fermi level back."]}, "run_times": {"this_property": ["Our DFT code, r²SCAN single point (12 atoms, 4×4×4 k-mesh): 9 s on 4 vCPUs (Intel Xeon Platinum 8488C).", "Our DFT code, HSE06 single point with band energies (12 atoms, 32 k-points, bands at 1 k-point): 15 s on 16 vCPUs (AMD EPYC).", "Our DFT code, r²SCAN single point with band energies (12 atoms, 5×5×5 k-mesh, bands at 4 k-points): 7 s on 4 vCPUs (AMD EPYC).", "Our DFT code, r²SCAN DFPT Γ-point phonons, permittivity and Born charges with their ground state (12 atoms, 4×4×4 k-mesh, further k-points of its own for the field's response): 42 s on 4 vCPUs (Intel Xeon 6975P-C).", "pydefect, finite-size charge corrections, 12 runs: 2 s each on 4 vCPUs (Intel Xeon), summing to 24 s.", "Its runs, timed or not, include those on the perfect crystal, and any on an element, but not those behind its hull of competing phases."]}}